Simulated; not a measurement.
{"formula": "Sr2FeN2", "space_group": "P-1", "property": "magnetic ordering temperature, exchange couplings and magnons", "method": {"name": "r²SCAN linear response, with a classical Monte Carlo", "program": "The DFT code and UppASD 6.0.2"}, "notes": ["These values belong to the calculated collinear order, which may well not be the real one, and another order would have others.", "The spins are turned slightly, with all the electrons free to relax, and the energy is mapped on E = −Σ J e·e over pairs of unit vectors, so a positive J favours parallel spins.", "The model leaves out anisotropy, which can hold a collinear order against a small gain.", "The Curie–Weiss temperature is much rougher than an ordering temperature, and can have the wrong sign where couplings compete.", "A coupling's neighbours are the number of such pairs that an atom of its first site has, on average.", "An element's sites are numbered as they come in the structure.", "The remaining notes are on the crystal's structure and ground state.", "r²SCAN can choose the wrong magnetic order, or give one to a crystal that really has none.", "r²SCAN puts the magnetic metals Cr, Fe and Co too low in energy beside many of their compounds, so this crystal's energy above the hull may be too high."], "caution": "The crystal's structure or ground state is in some doubt; see the notes after the results.", "values": {"curie_temperature_K": null, "mean_field_temperature_K": null, "curie_weiss_temperature_K": -564, "model_keeps_the_order": false, "magnon_bandwidth_meV": null, "mean_spins_with_what_they_induce_μB": {"Fe1": 2.98, "Fe2": 2.91, "Fe3": 3.24}, "chief_couplings": [{"pair": "Fe2–Fe2", "distance_Å": 2.34, "neighbours": 1, "spins": "opposed", "J_meV": 24.3}, {"pair": "Fe2–Fe2", "distance_Å": 8.68, "neighbours": 1, "spins": "parallel", "J_meV": -17.7}, {"pair": "Fe2–Fe2", "distance_Å": 8.68, "neighbours": 1, "spins": "parallel", "J_meV": -2.3}, {"pair": "Fe3–Fe3", "distance_Å": 2.46, "neighbours": 1, "spins": "opposed", "J_meV": -293.8}, {"pair": "Fe1–Fe2", "distance_Å": 4.59, "neighbours": 2, "spins": "half opposed", "J_meV": -3.5}, {"pair": "Fe1–Fe2", "distance_Å": 4.62, "neighbours": 2, "spins": "half opposed", "J_meV": -3.3}, {"pair": "Fe2–Fe3", "distance_Å": 6.37, "neighbours": 1, "spins": "opposed", "J_meV": -2.1}]}, "structure": {"cell": {"a": 6.514, "b": 8.678, "c": 8.908, "alpha": 90.18, "beta": 109.41, "gamma": 102.32}, "sites": [["Sr", "2i", 0.114, 0.6941, 0.8312], ["Sr", "2i", 0.1356, 0.7006, 0.238], ["Sr", "2i", 0.2715, 0.4366, 0.5654], ["Sr", "2i", 0.3577, 0.1356, 0.8574], ["Sr", "2i", 0.3905, 0.1544, 0.3218], ["Fe", "1a", 0, 0, 0], ["Fe", "2i", 0.0882, 0.8939, 0.5233], ["Fe", "2i", 0.3916, 0.4679, 0.0897], ["N", "2i", 0.1851, 0.7156, 0.5485], ["N", "2i", 0.2107, 0.1085, 0.5446], ["N", "2i", 0.2599, 0.9293, 0.0681], ["N", "2i", 0.294, 0.4389, 0.865], ["N", "2i", 0.3011, 0.4445, 0.2692]], "relaxed_in": "r²SCAN", "starting_structure": "a calculated one from the Materials Project"}, "ground_state": {"method": "r²SCAN", "program": "dft", "energy_above_hull_meV_per_atom": 12, "magnetic_order": "ferrimagnetic", "kind_of_order_is_decided_in_this_method": false}, "notes_on_the_results": {"notes": ["In this calculation it is an insulator, with a gap of 0.43 eV. That is judged on a k-mesh, between whose points so narrow a gap may close. The moments on N1 (0.22 μB), N3 (0.12 μB) and N5 (0.17 μB) count as induced, and not as spins. Induced moments are by Hirshfeld's partitioning.", "All of one atom's couplings add up to: Fe1 −3.73, Fe2 −27.6, Fe3 +306 meV. In such a sum each counts as positive where it favours this order. The model fades them out between 7 and 14 Å, and each sum is of the faded ones, though the chief couplings are given whole. In the model, parallel spins lie 121 meV per spin above this order, with the structure held.", "Cooled in UppASD, the model ends in another collinear order, 22 meV per spin below this order. That gain is 28.8% of the cooled state's energy. In that state the Fe2–Fe2 pairs at 2.34 Å that are opposed in this order have a mean cosine of +1.00, and the Fe2–Fe2 pairs at 8.68 Å that are parallel in this order have a mean cosine of −1.00.", "In a classical Monte Carlo (UppASD) the cooled state orders at 127 K, against 1170 K in mean field. Since that state isn't the collinear order that was calculated, neither of its temperatures is given as a value. Couplings from small turns may not hold so far from the calculated order, so they suggest only that turning some spins would lower it. Many other orders have almost the same energy, and the order in which the simulated sample began may only be frozen in, so the Monte Carlo's figure is an upper bound. In a ferrimagnet the Curie–Weiss temperature describes only the susceptibility far above the transition, and says little about the transition itself.", "The response is on a k-mesh of 75 points, with a smearing of 0.05 eV.", "With the same couplings, quantum spins that all had one S would have mean-field and Curie–Weiss temperatures (S + 1)/S times as large as these classical ones. But the model's moments differ in size, and if the real spins do too, no such factor holds.", "For Cr, Mn, Fe and Ni, r²SCAN's couplings are usually too strong (judging by Alaei et al., arXiv:2504.15764). Classical spins order too low, which partly hides that in the temperature.", "The remaining notes are on the crystal's structure and ground state.", "The magnetic order is undecided, since most of the net moment is that of Fe spins, alone or in chains or layers, on which the other spins' couplings largely cancel, and no order was obtained that differs only in that these alternate.", "In its magnetic order, a distortion shifts atoms by up to 0.06 Å, which is averaged out in the structure that is given.", "Without a U, the gap in r²SCAN of a compound with moments on an open d shell can be several times too narrow."]}, "run_times": {"this_property": ["r²SCAN single point (25 atoms, 36 k-points, spin-polarised, light settings): 52 s on 16 vCPUs (AMD EPYC).", "r²SCAN single point with exchange couplings (25 atoms, 75 k-points, spin-polarised): 24 min on 16 vCPUs (Intel Xeon).", "UppASD, classical Heisenberg Monte Carlo temperature scan with the model's ground state (5 spins and 309 couplings per cell, supercells of some thousands of spins): 3.8 min on 2 vCPUs (AMD EPYC).", "Together these used 6.7 vCPU-hours."]}}